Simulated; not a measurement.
{"what": "Modifying a surface, as before an etch: added F, on bare NbN(100)", "coverage": "4 F atoms in the cell, which is 5.2 per nm², or 1/2 for each (1×1) cell of the unreconstructed face", "series": "The coverage changes, through 1, 2, 4, 6, 8, 12, 16 and 24 in the cell.", "method": "Plane-wave PAW DFT in our DFT code, with a smooth cutoff centred on 570 eV, a shifted 4×4 mesh, a dipole correction, and Gaussian smearing of 0.2 eV, extrapolated to zero. Slabs and gases were relaxed in r²SCAN+rVV10. RPBE and rev-vdW-DF2 are single points on the r²SCAN+rVV10 structures and lattice, and of those only rev-vdW-DF2 has dispersion. The cell keeps the untreated lattice, so a modified layer can be strained. Energies have no zero-point, thermal or spin–orbit terms, and none is a barrier. Each slab's energy had a search for lower electronic states, spin-polarised ones included. Each gas is the lowest of a few shapes, in each functional's own lowest spin, which needn't be the measured ground state.", "starting_surface": "Nb₃₂N₃₂, over 77.5 Å². The slab was cut from the bulk crystal, with 4 atomic layers. The lowest 2 are held at the bulk's places.", "search": "Basin hopping with short anneals, on the learned potentials PET-MAD-XS and PET-MAD-S (1.6), which have no spin, tried 7,462 structures, with the added atoms on the surface, in its bonds and beneath it. The lowest structures on like materials and with other added elements were also tried here, first on a learned potential. The structure shown was missed by this coverage's own search, and made from the lowest with another element in the added one's place. The surface's own atoms could move, but none was added or lost. A structure didn't count if a molecule had come off, if two like added atoms had bonded, if one lay among the held atoms, or if it stood over 6 Å above the starting top. DFT calculated 10 of them and relaxed 6, with PET-MAD-S choosing the optimiser's steps. DFT ranked them without spin, apart from the few that had a search for lower states. The lowest in this cell needn't be the real surface's form, nor one that it can reach.", "known_errors": "This surface's values haven't been checked against measurements. On elemental metals, r²SCAN+rVV10 overbound 14 measured adatoms by a mean 12% of their bonds (0.41 eV), and RPBE erred by 5%. Against nine measured enthalpies of reactions among main-group gases, the bare electronic energies were off by a mean 2% (0.16 eV) in r²SCAN+rVV10, 8% in RPBE, 5% in rev-vdW-DF2 and 2% in HSE06. Against four of tungsten's fluorides, which also lack spin–orbit coupling, r²SCAN+rVV10 overbound by a mean 7% (0.9 eV). Removal energies haven't been checked against measurements, and aren't etch rates. They can jump by several eV between coverages, with how well the hole heals. Of about 1,600 whose remaining atoms another calculation also reached, a fifth were over 10% lower with the rest in its lowest known form. RPBE's removal energies can be far below the others'. In one test each on Si, TiN and HfO₂, relaxing the slabs in RPBE at its own volume raised them by 1, 5 and 19% (up to 0.65 eV), which closed under a fifth of that difference. A second search, twice as hard and from another seed, ended over 0.05 eV a cell above or below the first in 3 of 78 plain overlayers, and in 33 of 76 rebuilt layers. Those 33 differed by a median 3% of the mean reaction energy (0.04 eV), and four by over 10%. On the same structures and one k-point, VASP differed from our DFT code by a mean 0.7% in both 173 reaction energies (0.01 eV) and 100 removal energies (0.03 eV).", "lowest_structure_in_r²SCAN+rVV10": "The added atoms lie on the surface, and break none of its back bonds.", "reaction_energies_eV (negative is downhill)": [{"reaction": "1/2 F₂(g) → F(surface)", "mean_from_the_starting_surface": {"r²SCAN+rVV10": -4.45, "RPBE": -3.89, "rev-vdW-DF2": -4.16}, "methods_on_its_sign": "they agree", "mean_from_2_to_4_in_the_cell": {"r²SCAN+rVV10": -4.39, "RPBE": -3.82, "rev-vdW-DF2": -4.11}}, {"reaction": "F(g) → F(surface)", "mean_from_the_starting_surface": {"r²SCAN+rVV10": -5.31, "RPBE": -4.87, "rev-vdW-DF2": -5.34}, "methods_on_its_sign": "they agree"}, {"reaction": "HF(g) → F(surface) + 1/2 H₂(g)", "mean_from_the_starting_surface": {"r²SCAN+rVV10": -1.64, "RPBE": -1.19, "rev-vdW-DF2": -1.45}, "methods_on_its_sign": "they agree"}], "taking_off_an_atom": {"about": "The energy to take one atom of the surface into the gas, alone or with ligands from within 5 Å. PET-MAD-S ranked up to 12 unlike atoms that have enough within that reach, mostly with only their own and the nearest others, and DFT relaxed what the easiest of those left behind. That had no further search, so each value is an upper bound on its reaction's energy in this cell. A lone atom was taken from a modified site. Bonds and moves are net changes, since a like atom can drop into the hole. Only these products were tried.", "from_this_surface": [{"leaves_as": "NbF(g)", "its_unpaired_electrons_in_r²SCAN+rVV10": 4, "energy_eV": {"r²SCAN+rVV10": 7.69, "RPBE": 6.58, "rev-vdW-DF2": 8.14}, "methods_on_the_sign": "they agree", "bonds_cut": {"Nb–N": 5}, "its_ligands": "It had 1 of its 1 ligand already.", "atoms_tried": 2, "largest_move_of_the_rest_Å": 0.24}], "from_the_starting_surface": [{"leaves_as": "Nb(g)", "its_unpaired_electrons_in_r²SCAN+rVV10": 5, "energy_eV": {"r²SCAN+rVV10": 8.64, "RPBE": 7.92, "rev-vdW-DF2": 9.38}, "methods_on_the_sign": "they agree", "bonds_cut": {"Nb–N": 5}, "atoms_tried": 1, "largest_move_of_the_rest_Å": 0.2}]}, "the_modified_layer": {"about": "All in r²SCAN+rVV10, as means over each group. For the surface's own atoms, two numbers are the values before and after the modification. Bonds are judged by distance. A back bond joins two of the starting surface's atoms, other than H and terminal groups, and counts as broken once it's 25% longer or another atom has gone into it. ICOHP (more negative for a stronger covalent bond, and not a bond energy) and the bond order ICOBI come from our DFT code's own, still provisional projection, and compare only between bonds of the same elements. Bader's charges are left out where their basins are in doubt. Löwdin's depend on the projection, and show only trends.", "added_atoms": [{"atoms": "4 F, bonded to 1 Nb", "height_over_those_Å": 1.89, "Bader_charge_e": -0.66, "Löwdin_charge_e": -0.43, "F–Nb": {"length_Å": 1.896, "ICOHP_eV": -6.25, "ICOBI": 0.76}}], "lowest_and_highest_added_atom_over_the_starting_top_Å": [1.8, 1.8], "mean_distance_to_the_nearest_like_added_atom_Å": {"F": 4.3}, "the_surface's_atoms": [{"atoms": "4 Nb, bonded to 1 F of the added atoms", "rise_Å": 0.21, "Bader_charge_e": [1.81, 2.25], "change_of_Löwdin_charge_e": 0.3, "back_bonds_an_atom": {"before": 5.0, "kept": 5.0}, "kept_back_bonds": {"to": "N", "length_Å": [2.19, 2.209], "ICOHP_eV": [-3.76, -3.53], "ICOBI": [0.57, 0.509]}}], "broken_back_bonds_in_the_cell": 0}, "levels_eV": {"work_function_before_and_after": {"r²SCAN+rVV10": [3.18, 5.75], "RPBE": [3.0, 5.52], "rev-vdW-DF2": [3.56, 5.92]}, "its_change": {"r²SCAN+rVV10": 2.58, "RPBE": 2.52, "rev-vdW-DF2": 2.36}}, "other_structures": {"others_that_r²SCAN+rVV10_relaxed_to_within_0.01_to_0.2_eV_a_cell": 2, "some_with_other_sites_or_bonds (which needn't be the next lowest)": [{"r²SCAN+rVV10_energy_above_this_one_eV_a_cell": 1.04, "added_atoms": "3 F bonded to 1 Nb; 1 F bonded to 2 Nb. Broken bonds of the surface's own: 1."}]}, "structure": {"about": "Relaxed in r²SCAN+rVV10, in Cartesian Å, and without its 32 deepest atoms.", "cell": [[8.805, 0.0, 0.0], [0.0, 8.805, 0.0], [0.0, 0.0, 26.0]], "added": ["F 2.15 2.26 10.55", "F 6.56 6.66 10.55", "F 6.66 2.15 10.55", "F 2.26 6.56 10.55"], "others": ["N 2.16 0.02 8.71", "N 6.57 4.42 8.71", "N 4.42 2.17 8.71", "N 0.02 6.57 8.71", "Nb 2.29 2.14 8.67", "Nb 6.69 6.54 8.67", "Nb 6.54 2.29 8.67", "Nb 2.14 6.69 8.67", "N 6.59 8.80 8.57", "N 2.19 4.40 8.57", "N 4.40 6.59 8.56", "N 8.80 2.19 8.56", "Nb 4.36 4.35 8.43", "Nb 8.76 4.37 8.43", "Nb 4.35 8.77 8.43", "Nb 8.77 8.76 8.43", "Nb 6.76 4.34 6.48", "Nb 4.34 2.36 6.48", "Nb 2.36 8.74 6.48", "Nb 8.74 6.76 6.48", "N 6.54 2.13 6.44", "N 2.14 6.53 6.44", "N 2.13 2.14 6.44", "N 6.53 6.54 6.44", "Nb 6.77 8.72 6.42", "Nb 2.37 4.32 6.42", "Nb 8.72 2.37 6.42", "Nb 4.32 6.77 6.42", "N 4.56 0.16 6.38", "N 0.16 4.56 6.38", "N 4.56 4.56 6.38", "N 0.16 0.16 6.38"]}, "run_times": ["r²SCAN+rVV10 relaxation of the starting surface in our DFT code, with other functionals' single points (64 atoms): 2,398 s on 16 vCPUs (Intel Xeon).", "r²SCAN+rVV10 relaxations of a gas in our DFT code, with other functionals' single points, 6 runs (1 to 2 atoms): 29 to 2,282 s each on 8 vCPUs (AMD EPYC, AMD EPYC 9755).", "relaxations with the treatment undone, on the learned potential PET-MAD-S (1.6): 21 s on 32 vCPUs (AMD EPYC 9755).", "r²SCAN+rVV10 relaxations of the surfaces that products leave behind, in our DFT code, with other functionals' single points, 3 runs (63 to 66 atoms): 1,122 to 1,791 s each on 32 vCPUs (AMD EPYC 9755, Intel Xeon 6975P-C).", "basin hopping on the learned potentials PET-MAD-XS and PET-MAD-S (1.6), 2 runs (68 atoms): 611 to 714 s each on 16 vCPUs (AMD EPYC, Intel Xeon).", "r²SCAN+rVV10 relaxations of a coverage's candidates in our DFT code, with other functionals' single points, 2 runs (68 atoms): 1,050 to 3,441 s each on 32 vCPUs (AMD EPYC 9755, Intel Xeon 6975P-C).", "relaxations with a learned potential, and not DFT, 2 runs (68 atoms): 1 s each on one shared H100."]}